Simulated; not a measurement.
{"formula": "Mo2Pt9Zn", "space_group": "P4/mmm", "property": "Bader charges", "method": {"name": "r²SCAN, with Bader's analysis of the density", "program": "our DFT code", "known_error": "In our tests on over 100 crystals, our DFT code's and VASP's mean charges of an element differed by 0.01 e in the median, and by about 0.3 e at most, in perchlorates, where our DFT code's match a calculation with all the electrons."}, "notes": ["Sites are numbered by element in the order of the structure's list, and are given only where an element's atoms differ by 0.05 e or more.", "A Bader charge is not an oxidation state: in a salt it's usually smaller, and in an alloy it also counts how the atoms share the space.", "Our own script averages the atoms' charges, and gives any maximum of the density on a bond between two like atoms of a non-metal or metalloid to those atoms.", "Electrons between the atoms, as in an electride, count as an atom's unless the density has a maximum there.", "The values leave out spin–orbit coupling.", "The remaining notes are on the crystal's structure and ground state.", "r²SCAN can give a metal moments that are too large, or that the real one lacks, and can choose the wrong order."], "caution": "The crystal's structure or ground state is in some doubt; see the notes after the results.", "structure": {"cell": {"a": 3.927, "c": 11.794}, "sites": [["Mo", "2g", 0, 0, 0.327], ["Pt", "1c", 0.5, 0.5, 0], ["Pt", "2e", 0, 0.5, 0.5], ["Pt", "2h", 0.5, 0.5, 0.3341], ["Pt", "4i", 0, 0.5, 0.1683], ["Zn", "1a", 0, 0, 0]], "relaxed_in": "r²SCAN", "starting_structure": "a calculated one from the Alexandria database"}, "values": {"mean_charges_e": {"Mo": 1.26, "Pt": -0.36, "Zn": 0.75}, "charges_of_unlike_sites_e": {"Pt1": -0.32, "Pt2": -0.39, "Pt3": -0.39, "Pt4": -0.35}, "mean_basin_volumes_Å3": {"Mo": 12.3, "Pt": 16.3, "Zn": 10.2}}, "ground_state": {"method": "r²SCAN", "program": "our DFT code", "energy_above_hull_meV_per_atom": 58, "magnetic_order": "ferromagnetic", "kind_of_order_is_decided_in_this_method": false}, "notes_on_the_results": {"notes": ["The remaining notes are on the crystal's structure and ground state.", "The magnetic order is undecided, since the lowest states are too close to rank with confidence."]}, "run_times": {"this_property": ["Our DFT code, r²SCAN single point with Bader charges (12 atoms, 648 k-points, spin-polarised): 36 s on 16 vCPUs (Intel Xeon)."]}}